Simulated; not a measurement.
{"formula": "K4Au6S5", "space_group": "P-62c", "property": "Bader charges", "method": {"name": "r²SCAN+rVV10, with Bader's analysis of the density", "program": "our DFT code", "known_error": "In our tests on over 100 crystals, our DFT code's and VASP's mean charges of an element differed by 0.01 e in the median, and by about 0.3 e at most, in perchlorates, where our DFT code's match a calculation with all the electrons."}, "notes": ["Sites are numbered by element in the order of the structure's list, and are given only where an element's atoms differ by 0.05 e or more.", "A Bader charge is not an oxidation state: in a salt it's usually smaller, and in an alloy it also counts how the atoms share the space.", "Our own script averages the atoms' charges, and gives any maximum of the density on a bond between two like atoms of a non-metal or metalloid to those atoms.", "The values leave out spin–orbit coupling.", "The remaining notes are on the crystal's structure and ground state.", "The gap in r²SCAN+rVV10 is typically 20 to 30% too narrow, by our tests.", "With spin–orbit coupling a gap in r²SCAN+rVV10 is usually too narrow, so it needn't be nearer the real one than the gap without."], "caution": "The crystal's structure or ground state is in some doubt; see the notes after the results.", "values": {"mean_charges_e": {"K": 0.83, "Au": -0.01, "S": -0.65}, "charges_of_unlike_sites_e": {"S1": -0.56, "S2": -0.71}, "mean_basin_volumes_Å3": {"K": 20.8, "Au": 28.7, "S": 26.4}}, "structure": {"cell": {"a": 9.542, "c": 9.824}, "sites": [["K", "2a", 0, 0, 0], ["K", "6h", 0.0653, 0.4188, 0.25], ["Au", "12i", 0.1636, 0.717, 0.584], ["S", "4f", "1/3", "2/3", 0.0526], ["S", "6h", 0.2538, 0.2261, 0.25]], "relaxed_in": "r²SCAN+rVV10", "starting_structure": "a measured one from the Crystallography Open Database"}, "ground_state": {"method": "r²SCAN+rVV10", "program": "our DFT code", "energy_above_hull_meV_per_atom": 0, "magnetic_order": "none"}, "notes_on_the_results": {"notes": ["The remaining notes are on the crystal's structure and ground state.", "Learned potentials relaxed some other structures of this formula and put them higher, and DFT didn't calculate them, so one may still be lower.", "The ground state's band edges weren't searched for again with spin–orbit coupling, so its gap with that may be too wide."]}, "run_times": {"this_property": ["Our DFT code, r²SCAN+rVV10 single point with Bader charges (30 atoms, 4×4×4 k-mesh): 28 s on 16 vCPUs (AMD EPYC)."]}}